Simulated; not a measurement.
{"reaction": "Ge2H6 + HF → GeH3F + GeH4", "what": "Exchange of GeH3 in digermane with HF, in the gas", "ligands": {"GeH3": "germyl"}, "about": "Each species is calculated as one uncharged molecule in vacuum, in its lowest form found, whatever its form in a real solid, liquid or vapour. Molecules are chosen to fill series, and some have never been made.", "series": ["Exchange of GeH3 in GeH3(GeH3) with a co-reactant, in the gas"], "method": {"program": "The DFT code, in Gaussian basis sets, with all electrons and scalar relativity (X2C).", "structures": "Shapes, conformers and spins were searched with the learned potential OrbMol-v2. The lowest few of each spin were then relaxed in PBE0-D3(BJ), which also gave the harmonic vibrations. That used x2c-TZVPPall on C and H, and the energies' basis on other atoms.", "energies": "Single points on those structures, each with a search for lower electronic states, in x2c-TZVPPall (quadruple zeta from K on) with added diffuse functions, and with no counterpoise correction. Open shells are unrestricted, and so is a singlet where that lowers it. Each species has the spin that is lowest in ωB97M-V, which is the main method. ωB97M(2) is a double hybrid.", "CCSD(T)": "On restricted Hartree–Fock orbitals, in x2c-TZVPPall, plus MP2's change on going to x2c-QZVPPall with added diffuse functions. Hf to Hg instead have cc-pwCVTZ-PP and cc-pwCVQZ-PP, with core potentials. The valence is correlated, with any shells just under it, and the rest is frozen. It isn't extrapolated to a complete basis.", "thermal_terms": "An ideal gas at 1 bar, of rigid rotors with PBE0-D3(BJ)'s unscaled harmonic vibrations. The entropy of modes under about 100 cm⁻¹ is damped by Grimme's formula. Only one conformer counts, so entropies and free energies of floppy molecules are rough. All the methods share these terms, and the spin–orbit shift.", "charges_and_bond_orders": "Intrinsic charges and spin populations come from the DFT code's own form of intrinsic atomic orbitals, and bond orders are Wiberg–Mayer indices in similar orbitals.", "spin_orbit_coupling": "Only degenerate radicals' first-order lowering is counted, from their PBE0 orbitals, or for a free atom from the DFT code's built-in PBE atom."}, "check_against_measurements": "This reaction counts as unchecked, as the check had too few cases like it. On 30 measured exchange enthalpies (nearly all the mean, per ligand, of replacing all of a centre's halides, methyls or hydrides with HF or water), ωB97M-V is off by a mean of 5 kJ/mol (11%), and passes the marks that were set beforehand.", "check_of_the_search": "Of 139 random reactions that were searched again, with 2.5 times the effort and other random starts, 0 of 263 species and 2 of 32 saddles came out over 4 kJ/mol lower. The largest fall in a barrier was 41 kJ/mol (13%). The reaction enthalpies moved by a mean of 0.1 kJ/mol (0.04%). That leaves out 1 whose repeat hadn't ended.", "products_less_reactants": {"enthalpy_at_298_K_kJ_per_mol": {"ωB97M-V": -25.3, "PBE0-D3(BJ)": -12.9, "r²SCAN-D4": -25.3, "ωB97M(2)": -24.6, "CCSD(T)": -16.9}, "agreement": "The 5 values agree on its sign. They span 12 kJ/mol, or 49% of ωB97M-V's.", "its_parts_kJ_per_mol": {"ωB97M-V electronic energy": -20.3, "spin–orbit shift": 0.0, "PBE0-D3(BJ) zero-point energy": -1.6, "heating to 298 K": -3.3}, "PBE0-D3(BJ)_entropy_at_298_K_J_per_mol_K": -3, "ωB97M-V_Gibbs_energy_at_1_bar_kJ_per_mol": {"298 K": -24, "500 K": -23, "700 K": -21}, "D3(BJ)_dispersion's_part_of_PBE0's_value_kJ_per_mol": 3.8}, "barrier": {"path": "One step, in the reactant's spin, in which one molecule of the co-reactant binds to the centre, and passes a hydrogen to the leaving ligand's donor atom. No other mechanism was searched, and one may be faster. Any complex of the two reactants isn't calculated here. Where a Lewis acid meets a base such as NH3 or H2O, the barrier from their complex can be higher by 100 kJ/mol or more.", "search": "It's the lowest found in 16 tries with the learned potential OrbMol-v2, refined in PBE0-D3(BJ). It was followed downhill to both sides in PBE0-D3(BJ) too.", "check_against_measurements": "This kind of step is unchecked, as the check had no such case. A check on 9 measured activation energies (of β-hydride elimination from alkyls of B, Al and Ga, and of the decay of SiH4, Si2H6 and GeH4) missed its marks, as only 5 gave a saddle in PBE0. With ωB97M-V added for such saddles, 9 of the same cases give one, and ωB97M-V is off by a mean of 10 kJ/mol (6.3%), and most on Si2H6, whose saddle lies under its products. Its changes between like molecules are 83% off, and too few are clear for a verdict.", "from_the_separate_reactants_to_the_saddle_without_tunnelling": {"enthalpy_at_298_K_kJ_per_mol": {"ωB97M-V": 176.4, "PBE0-D3(BJ)": 169.9, "r²SCAN-D4": 158.7, "ωB97M(2)": 185.2, "CCSD(T)": 193.6}, "agreement": "The 5 values agree on its sign. They span 35 kJ/mol, or 20% of ωB97M-V's.", "its_parts_kJ_per_mol": {"ωB97M-V electronic energy": 187.3, "spin–orbit shift": 0.0, "PBE0-D3(BJ) zero-point energy": -6.2, "heating to 298 K": -4.7}, "PBE0-D3(BJ)_entropy_at_298_K_J_per_mol_K": -116, "ωB97M-V_Gibbs_energy_at_1_bar_kJ_per_mol": {"298 K": 211, "500 K": 235, "700 K": 259}, "D3(BJ)_dispersion's_part_of_PBE0's_value_kJ_per_mol": -4.0}, "saddle_in_PBE0-D3(BJ)": {"imaginary_wavenumber_cm⁻¹": 1008, "breaking": [{"bond": "F–H", "length_Å": 1.145, "order": 0.34}, {"bond": "Ge–Ge", "length_Å": 2.862, "order": 0.4}], "forming": [{"bond": "Ge–H", "length_Å": 1.862, "order": 0.41}, {"bond": "Ge–F", "length_Å": 2.063, "order": 0.29}], "moving_hydrogen's_intrinsic_charge_e": 0.26, "centre's_intrinsic_charge_e": 0.62, "atoms_Å": "Ge 0.000 0.000 0.000; H -1.116 0.431 -0.960; H 0.805 -1.183 -0.504; H -0.613 -0.204 1.380; Ge 1.166 1.876 -1.820; H 0.034 2.886 -2.028; H 2.500 2.595 -2.075; H 1.016 0.795 -2.898; F 1.452 1.034 1.038; H 1.451 1.435 -0.034"}}, "rates": {"method": "Transition-state theory for this one path, with no tunnelling or recrossing, for a free precursor molecule in 100 Pa of the co-reactant. It's capped where the step or its reverse would outrun the collisions of hard spheres 5 Å across. Where the two bind by over about 90 kJ/mol, most of the precursor can be held as their complex, and reacts more slowly than this. It's the forward rate alone, in the high-pressure limit, so a small molecule at a reactor's pressure can be far slower, and a surface far faster. The rates aren't checked against measurements, and an error of 10 kJ/mol changes one 8-fold at 300 °C. The methods share their entropies, whose error can be tenfold too, and isn't in the spread.", "200 °C": {"log10_of_the_rate_per_s": {"ωB97M-V": -15.6, "PBE0-D3(BJ)": -14.9, "r²SCAN-D4": -13.6, "ωB97M(2)": -16.6, "CCSD(T)": -17.5}, "spread_across_methods_in_powers_of_ten": 3.9, "in_ωB97M-V": {"set_by": "the saddle", "ΔH_kJ_per_mol": 176, "log10_of_the_prefactor_of_exp(−ΔH/RT)_per_s": 3.8}}, "300 °C": {"log10_of_the_rate_per_s": {"ωB97M-V": -12.2, "PBE0-D3(BJ)": -11.6, "r²SCAN-D4": -10.5, "ωB97M(2)": -13.0, "CCSD(T)": -13.7}, "spread_across_methods_in_powers_of_ten": 3.2, "in_ωB97M-V": {"set_by": "the saddle", "ΔH_kJ_per_mol": 176, "log10_of_the_prefactor_of_exp(−ΔH/RT)_per_s": 3.9}}, "400 °C": {"log10_of_the_rate_per_s": {"ωB97M-V": -9.7, "PBE0-D3(BJ)": -9.2, "r²SCAN-D4": -8.3, "ωB97M(2)": -10.4, "CCSD(T)": -11.0}, "spread_across_methods_in_powers_of_ten": 2.7, "in_ωB97M-V": {"set_by": "the saddle", "ΔH_kJ_per_mol": 177, "log10_of_the_prefactor_of_exp(−ΔH/RT)_per_s": 4.0}}}, "species": [{"species": "Ge2H6", "name": "digermane", "formula": "H6Ge2", "spin": "singlet", "starts_relaxed": {"by the learned potential": 16, "by DFT, until clearly higher": 4}, "in_PBE0-D3(BJ)": {"bonds_to_the_centre": [{"ligand": "H", "count": 3, "distances_Å": {"Ge–H": 1.528}, "bond_order": 0.97, "relaxed_force_constant_N_per_m": 267, "ligand's_intrinsic_charge_e": -0.07}, {"ligand": "GeH3", "count": 1, "distances_Å": {"Ge–Ge": 2.407}, "bond_order": 1.0, "relaxed_force_constant_N_per_m": 157, "ligand's_intrinsic_charge_e": 0.0}], "angles_degrees": {"Ge–Ge–H": [110], "H–Ge–H": [109]}, "centre's_charge_e": {"intrinsic": 0.21, "Bader": 1.01}, "dipole_moment_D": 0.0, "highest_filled_level_eV": -8.16, "orbital_gap_eV": 7.85, "zero_point_energy_kJ_per_mol": 121.1, "entropy_at_298_K_J_per_mol_K": 299, "strongest_harmonic_infrared_bands_[cm⁻¹,km/mol]": [[359, 33], [755, 451], [893, 123], [2136, 152], [2154, 460]], "atoms_Å": "Ge 0.000 0.000 0.000; H 0.716 -0.755 -1.120; H -1.397 0.384 -0.487; H -0.142 -0.933 1.202; Ge 1.244 1.969 0.609; H 1.383 2.902 -0.593; H 2.642 1.585 1.092; H 0.530 2.723 1.731"}}, {"species": "HF", "name": "hydrogen fluoride", "formula": "HF", "smiles": "F", "spin": "singlet"}, {"species": "GeH3F", "name": "fluorogermane", "formula": "H3FGe", "spin": "singlet", "starts_relaxed": {"by the learned potential": 16, "by DFT, until clearly higher": 3}, "in_PBE0-D3(BJ)": {"bonds_to_the_centre": [{"ligand": "H", "count": 3, "distances_Å": {"Ge–H": 1.524}, "bond_order": 0.94, "relaxed_force_constant_N_per_m": 276, "ligand's_intrinsic_charge_e": -0.1}, {"ligand": "F", "count": 1, "distances_Å": {"Ge–F": 1.739}, "bond_order": 0.66, "relaxed_force_constant_N_per_m": 424, "ligand's_intrinsic_charge_e": -0.56}], "angles_degrees": {"F–Ge–H": [106], "H–Ge–H": [113]}, "centre's_charge_e": {"intrinsic": 0.86, "Bader": 1.73}, "dipole_moment_D": 2.23, "highest_filled_level_eV": -9.7, "orbital_gap_eV": 9.14, "zero_point_energy_kJ_per_mol": 66.5, "entropy_at_298_K_J_per_mol_K": 252, "strongest_harmonic_infrared_bands_[cm⁻¹,km/mol]": [[637, 71], [689, 110], [873, 166], [2171, 25], [2183, 243]], "atoms_Å": "Ge 0.000 0.000 0.000; H -0.686 -1.346 -0.203; H -0.951 1.178 -0.179; H 0.785 0.070 1.305; F 1.176 0.136 -1.274"}}, {"species": "GeH4", "name": "germane", "formula": "H4Ge", "smiles": "[GeH4]", "spin": "singlet"}], "run_times": ["search over shapes, conformers and spins, with the learned potential OrbMol-v2, 4 runs (2 to 8 atoms): 10 to 25 s each on 4 vCPUs (AMD EPYC).", "PBE0-D3(BJ) relaxations and vibrations, in the DFT code, 4 runs (2 to 8 atoms): 4 to 252 s each on 4 vCPUs (AMD EPYC).", "single points in four functionals, with PBE0's charges and bond orders, in the DFT code, 5 runs (2 to 10 atoms): 9 to 82 s each on 4 vCPUs (AMD EPYC).", "CCSD(T) in a triple-zeta basis, and MP2 in a quadruple-zeta one, in the DFT code (8 atoms): 24 s on 8 vCPUs (AMD EPYC).", "CCSD(T) in a triple-zeta basis, and MP2 in a quadruple-zeta one, in the DFT code, 3 runs (2 to 5 atoms): 3 to 12 s each on 4 vCPUs (AMD EPYC).", "search for the saddle point, with the learned potential OrbMol-v2 (10 atoms): 144 s on 4 vCPUs (AMD EPYC).", "PBE0-D3(BJ) saddle search and vibrations, in the DFT code (10 atoms): 419 s on 4 vCPUs (AMD EPYC).", "CCSD(T) in a triple-zeta basis, and MP2 in a quadruple-zeta one, in the DFT code (10 atoms): 29 s on 16 vCPUs (AMD EPYC)."]}